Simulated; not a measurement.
{"formula": "Ca2MnO4", "space_group": "I4_1/acd", "property": "electronic permittivity and Born charges", "method": {"name": "HSE06 perturbation theory, with the ions held, on the structure from r²SCAN+U (U = 1.7 eV on Mn), in its magnetic order", "program": "dft", "known_error": "In our tests of HSE06 on 15 magnetic insulators, beside four in which it gave no value or didn't finish, the electronic permittivity was typically 6% from the measured one, and no crystal's mean error was much over 10%, except in two compounds of Eu, whose values were 20 and 51% too high."}, "notes": ["The indices and the reflectance, at normal incidence, hold well below the gap and above the vibrations, and the polarisability is by Clausius and Mossotti's relation. A single permittivity is a mean over directions, and the single index and the reflectance follow from the mean electronic permittivity. The principal indices are listed lowest first, and the birefringence is their spread.", "Tensors have x along a and y in the plane of a and b, and a Born tensor is that of the atom at its site's listed position, with a row for each direction of the field. An element's sites are numbered in the structure's order.", "The structure's stability wasn't tested in HSE06.", "The remaining notes are on the crystal's structure and ground state.", "In our tests on oxides, the gap in r²SCAN with a U missed measured ones by 0.5 eV on average, and was about as often too wide as too narrow.", "r²SCAN+U can choose the wrong magnetic order, or give one to a crystal that really has none."], "values": {"electronic_permittivity": 4.91, "refractive_index": 2.22, "principal_refractive_indices": [2.185, 2.231, 2.231], "birefringence": 0.046, "reflectance_below_the_gap": 0.143, "electronic_polarisability_Å3_per_formula_unit": 10.9, "electronic_permittivity_tensor": [[4.98, 0, 0], [0, 4.98, 0], [0, 0, 4.77]], "born_charges_e": [{"site": "Ca", "mean": 2.47, "tensor": [[2.32, 0.12, 0], [0.11, 2.32, 0], [0, 0, 2.76]]}, {"site": "Mn", "mean": 5.38, "tensor": [[6.09, 0.7, 0], [-0.7, 6.09, 0], [0, 0, 3.96]]}, {"site": "O1", "mean": -2.37, "tensor": [[-1.79, -0.04, 0], [0.04, -1.79, 0], [0, 0, -3.55]]}, {"site": "O2", "mean": -2.78, "tensor": [[-3.58, 1.88, 0], [1.88, -3.58, 0], [0, 0, -1.2]]}]}, "structure": {"origin_choice": 2, "cell": {"a": 5.169, "c": 24.134}, "sites": [["Ca", "16d", 0, 0.25, 0.0507], ["Mn", "8a", 0, 0.25, 0.375], ["O", "16d", 0, 0.25, 0.2945], ["O", "16f", 0.2053, 0.4553, 0.125]], "relaxed_in": "r²SCAN+U (U = 1.7 eV on Mn)", "starting_structure": "a calculated one from the Materials Project"}, "ground_state": {"method": "r²SCAN+U", "program": "dft", "energy_above_hull_meV_per_atom": 0, "magnetic_order": "antiferromagnetic"}, "run_times": {"this_property": ["HSE06 single point (28 atoms, 25 k-points, spin-polarised): 51 s on 16 vCPUs (AMD EPYC).", "HSE06 DFPT permittivity and Born charges with their ground state (28 atoms, 25 k-points, spin-polarised): 34 min on 32 vCPUs (AMD EPYC).", "Together these used 18 vCPU-hours."]}}